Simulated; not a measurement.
{"formula": "CsNiF3", "space_group": "P6_3/mmc", "property": "electric field gradients and quadrupole couplings", "method": {"name": "r²SCAN+U (U = 2.4 eV on Ni)", "program": "our DFT code", "known_error": "In our tests on 74 crystals, none a known magnet or with a U, 83 quadrupole couplings lay typically 10% from the measured ones, but small ones can be far off, and in four salts with nearly degenerate d orbitals Fe's Mössbauer splittings were mostly 1.6 to 3 times too large."}, "notes": ["The gradients are for atoms at rest. Vzz is the tensor's principal value of largest size. A coupling is the size of eQVzz/h, for the isotope's tabulated quadrupole moment Q (Stone, IAEA, INDC(NDS)-0833, 2021).", "The gradient at Ni is less sure than the known error says. In our repeats of gradients over 0.3 × 10²¹ V/m² that passed our other checks, our DFT code's and VASP's sizes differed by over a quarter at 17 of 48 sites of Ni and 12 of 44 of Ir, against 4% of all others.", "The gradients are those of the magnetic state, whose order, uneven filling of the orbitals or slight distortion can give a site a gradient or an asymmetry that the structure's symmetry forbids. Where it makes a site's atoms differ, the largest is given. An NQR line leaves out the hyperfine field of that order, which would split it.", "The remaining notes are on the crystal's structure and ground state.", "In our tests on five chlorides and bromides, the gap in r²SCAN with a U was up to 1.5 eV too narrow. We have tested no fluoride, whose gap may be several eV too narrow.", "r²SCAN+U can choose the wrong magnetic order, or give one to a crystal that really has none."], "caution": "The crystal's structure or ground state is in some doubt; see the notes after the results.", "values": {"sites": {"Cs": {"Vzz_1e21_V_per_m2": 4.6, "asymmetry": 0.0, "Vzz_axis": "along c", "isotope": "133Cs", "quadrupole_coupling_size_MHz": 0.381, "highest_NQR_line_MHz": 0.082}, "Ni": {"Vzz_1e21_V_per_m2": -0.33, "asymmetry": 0.0, "isotope": "61Ni", "quadrupole_coupling_size_MHz": 1.28, "highest_NQR_line_MHz": 0.641}, "F": {"Vzz_1e21_V_per_m2": -6.22, "asymmetry": 0.02}}}, "structure": {"cell": {"a": 6.24, "c": 5.216}, "sites": [["Cs", "2c", "1/3", "2/3", 0.25], ["Ni", "2a", 0, 0, 0], ["F", "6h", 0.8578, 0.7156, 0.25]], "relaxed_in": "r²SCAN+U (U = 2.4 eV on Ni)", "starting_structure": "a calculated one from the Materials Project"}, "ground_state": {"method": "r²SCAN+U", "program": "our DFT code", "energy_above_hull_meV_per_atom": 8, "magnetic_order": "ferromagnetic", "kind_of_order_is_decided_in_this_method": false}, "notes_on_the_results": {"notes": ["The remaining notes are on the crystal's structure and ground state.", "The crystal lies 8 meV per atom above another structure of this formula, one from the Materials Project in space group R-3m.", "The magnetic order is undecided, since the lowest states are too close to rank with confidence."]}, "run_times": {"this_property": ["Our DFT code, r²SCAN+U single point with electric field gradients (10 atoms, 252 k-points, spin-polarised): 32 s on 4 vCPUs (AMD EPYC)."]}}